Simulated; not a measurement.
{"formula": "BaSrMg2Si2", "space_group": "P4mm", "property": "phonon spectrum", "method": {"name": "harmonic phonons by finite displacements in r²SCAN", "program": "The DFT code for the forces and phonopy 4.13 for the interpolation, with our own scripts for the force constants and sums", "known_error": "In our tests on crystals that r²SCAN makes metals without moments, the entropy at 298 K was typically 2% from the measured one and at worst 13% too low (13 crystals), the highest optical frequency at Γ, without any longitudinal shift, typically 4% and at worst 14% (14), and the zone's boundary wasn't tested."}, "notes": ["The force constants are from frozen waves at 7 distinct wavevectors, on a superlattice that is at least 12 Å across.", "The electrons are smeared by 0.15 eV, which weakens any anomaly that comes from the Fermi surface.", "The sums over the modes are given whether or not the crystal survives to each temperature, and leave out anharmonicity, thermal expansion and the electrons' part.", "The k-points can move a metal's low modes far: in our tests a denser mesh raised one by half in one metal, and made a large imaginary one real in another.", "An instability that the Fermi surface causes between the calculated wavevectors could be missed, as could a weak one to a uniform strain.", "The Debye temperature is that of a Debye spectrum with the same mean frequency, and can lie far from the usual one, which rests on the sound waves.", "The dispersion's lines are in the reciprocal axes of the conventional cell, and run from Γ up to the wave that doubles the primitive cell. A point with * is interpolated, which is least sure for the lowest branches, and can make a real mode imaginary."], "caution": "Some of these results are doubtful; see the notes after them.", "values": {"has_imaginary_modes": false, "highest_frequency_cm-1": 310, "optical_frequencies_at_gamma_cm-1": [87, 87, 102, 127, 127, 145, 183, 183, 224, 236, 236, 238, 263, 263, 296], "frequencies_at_zone_boundary_cm-1": {"Z": [48, 48, 68, 68, 72, 82, 132, 132, 164, 177, 177, 224, 236, 236, 240, 262, 262, 310], "R": [68, 70, 74, 84, 96, 101, 156, 159, 166, 182, 224, 229, 242, 244, 250, 260, 268, 268], "M": [70, 70, 88, 90, 107, 107, 178, 186, 187, 187, 190, 193, 240, 240, 251, 251, 278, 285], "X": [72, 74, 80, 84, 100, 102, 156, 166, 167, 183, 223, 228, 237, 239, 242, 259, 273, 278], "A": [78, 78, 78, 86, 100, 100, 178, 190, 190, 190, 191, 203, 239, 239, 251, 251, 272, 282]}, "dispersion_cm-1": {"(ζ, 0, 0)": {"ζ = 0": [0, 0, 0, 87, 87, 102, 127, 127, 145, 183, 183, 223, 236, 236, 238, 263, 263, 296], "ζ = 1/8*": [28, 29, 45, 86, 87, 97, 131, 138, 146, 184, 194, 222, 236, 238, 244, 262, 262, 291], "ζ = 1/4*": [52, 57, 74, 84, 89, 92, 140, 150, 159, 183, 216, 220, 233, 242, 252, 261, 265, 280], "ζ = 3/8*": [68, 74, 77, 83, 93, 101, 150, 159, 175, 177, 219, 228, 233, 243, 250, 260, 272, 275], "ζ = 1/2": [72, 74, 80, 84, 100, 102, 156, 166, 167, 183, 223, 228, 237, 239, 242, 259, 273, 278]}, "(ζ, ζ, 0)": {"ζ = 0": [0, 0, 0, 87, 87, 102, 127, 127, 145, 183, 183, 223, 236, 236, 238, 263, 263, 296], "ζ = 1/8*": [39, 39, 61, 83, 91, 95, 133, 146, 149, 193, 196, 221, 234, 237, 252, 257, 265, 287], "ζ = 1/4*": [62, 71, 73, 87, 98, 100, 149, 154, 179, 202, 213, 214, 228, 238, 251, 253, 277, 286], "ζ = 3/8*": [69, 70, 85, 88, 104, 109, 166, 169, 192, 192, 203, 205, 232, 240, 249, 251, 279, 289], "ζ = 1/2": [70, 70, 88, 90, 107, 107, 178, 186, 187, 187, 190, 193, 240, 240, 251, 251, 278, 285]}, "(0, 0, ζ)": {"ζ = 0": [0, 0, 0, 87, 87, 102, 127, 127, 145, 183, 183, 223, 236, 236, 238, 263, 263, 296], "ζ = 1/8*": [15, 15, 21, 85, 85, 101, 128, 128, 148, 182, 182, 224, 236, 236, 238, 262, 262, 298], "ζ = 1/4*": [29, 29, 42, 80, 80, 98, 130, 130, 156, 180, 180, 224, 236, 236, 238, 262, 262, 303], "ζ = 3/8*": [41, 41, 60, 73, 73, 90, 132, 132, 162, 178, 178, 224, 236, 236, 239, 262, 262, 308], "ζ = 1/2": [48, 48, 68, 68, 72, 82, 132, 132, 164, 177, 177, 224, 236, 236, 240, 262, 262, 310]}}, "density_of_states": {"bin_width_cm-1": 20, "percent_of_modes": [0, 1, 2, 13, 11, 5, 1, 7, 6, 8, 8, 12, 12, 7, 4, 0]}, "mean_frequency_cm-1": 173, "mean_frequency_by_element_cm-1": {"Ba": 84, "Sr": 93, "Mg": 220, "Si": 211}, "debye_temperature_of_the_mean_frequency_K": 332, "widest_gap_cm-1": 18, "branch_groups": [{"branches": 6, "range_cm-1": [0, 109], "kinetic_energy_percent": {"Ba": 46, "Sr": 46}}, {"branches": 12, "range_cm-1": [127, 310], "kinetic_energy_percent": {"Si": 48, "Mg": 48}}], "zero_point_energy_meV_per_atom": 32.2, "vibrational_free_energy_meV_per_atom": {"50 K": 32, "100 K": 28, "200 K": 9, "298 K": -20, "600 K": -154, "1000 K": -389}, "vibrational_entropy_J_per_K_mol_atoms": {"50 K": 3.6, "100 K": 11.2, "200 K": 24.2, "298 K": 33.2, "600 K": 50.1, "1000 K": 62.7}, "isochoric_heat_capacity_J_per_K_mol_atoms": {"50 K": 7.0, "100 K": 15.2, "200 K": 21.6, "298 K": 23.3, "600 K": 24.5, "1000 K": 24.8}, "isochoric_specific_heat_at_298_K_J_per_g_K": 0.424, "mean_on_site_force_constant_N_per_m": {"Ba": 65, "Sr": 50, "Mg": 73, "Si": 78}, "rms_displacement_along_one_axis_at_298_K_Å": {"Ba": 0.102, "Sr": 0.112, "Mg": 0.101, "Si": 0.096}, "rms_displacement_along_one_axis_at_0_K_Å": {"Ba": 0.04, "Sr": 0.048, "Mg": 0.059, "Si": 0.056}, "rms_displacement_by_axis_at_298_K_Å": {"Ba": {"c": 0.101, "perpendicular to c": 0.102}, "Sr": {"c": 0.116, "perpendicular to c": 0.11}, "Mg": {"c": 0.104, "perpendicular to c": 0.099}, "Si": {"c": 0.103, "perpendicular to c": 0.093}}}, "structure": {"cell": {"a": 4.596, "c": 7.728}, "sites": [["Ba", "1a", 0, 0, 0], ["Sr", "1b", 0.5, 0.5, 0.3254], ["Mg", "2c", 0.5, 0, 0.6562], ["Si", "1a", 0, 0, 0.4457], ["Si", "1b", 0.5, 0.5, 0.863]], "relaxed_in": "r²SCAN", "starting_structure": "a calculated one from the Open Quantum Materials Database"}, "ground_state": {"method": "r²SCAN", "program": "dft", "energy_above_hull_meV_per_atom": 9, "magnetic_order": "none"}, "notes_on_the_results": {"notes": ["The zone's boundary is listed only where a wave doubles the cell. The softest mode there has 60% of its kinetic energy on Ba, 18% on Si and 16% on Mg, and moves the atoms mostly perpendicular to c. Ba moves furthest.", "It's calculated as a metal, without LO–TO splitting, so if the real crystal has a gap, the top of each band of modes may be too low."]}, "run_times": {"this_property": ["r²SCAN single point (6 atoms, 512 k-points): 20 s on 4 vCPUs (AMD EPYC).", "r²SCAN single point, 44 runs: from 8 s (6 atoms, 512 k-points) to 56 s (24 atoms, 128 k-points) on 16 vCPUs, summing to 19 min.", "phonopy, phonon spectrum and thermal properties from given force constants (6 atoms): 1 s on 4 vCPUs (AMD EPYC).", "phonopy, phonon density of states from given force constants (6 atoms): 1 s on 4 vCPUs (AMD EPYC).", "phonopy, phonon dispersion from given force constants (6 atoms): 2 s on 4 vCPUs (AMD EPYC).", "Together these used 5.0 vCPU-hours."]}}